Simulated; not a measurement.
{"formula": "ZrRhIrIn", "space_group": "F-43m", "property": "Bader charges", "method": {"name": "r²SCAN, with Bader's analysis of the density", "program": "our DFT code", "known_error": "In our tests on over 100 crystals, our DFT code's and VASP's mean charges of an element differed by 0.01 e in the median, and by about 0.3 e at most, in perchlorates, where our DFT code's match a calculation with all the electrons."}, "notes": ["A Bader charge is not an oxidation state: in a salt it's usually smaller, and in an alloy it also counts how the atoms share the space.", "Our own script averages the atoms' charges, and gives any maximum of the density on a bond between two like atoms of a non-metal or metalloid to those atoms.", "Electrons between the atoms, as in an electride, count as an atom's unless the density has a maximum there.", "The values leave out spin–orbit coupling.", "The remaining notes are on the crystal's structure and ground state.", "The magnetic orders were compared without spin–orbit coupling, which is strong on Rh, and can change which is lowest."], "caution": "The crystal's structure or ground state is in some doubt; see the notes after the results.", "values": {"mean_charges_e": {"Zr": 1.76, "Rh": -0.85, "Ir": -1.48, "In": 0.57}, "mean_basin_volumes_Å3": {"Zr": 12.5, "Rh": 18.6, "Ir": 22.1, "In": 15.2}}, "structure": {"cell": {"a": 6.492}, "sites": [["Zr", "4a", 0, 0, 0], ["Rh", "4c", 0.25, 0.25, 0.25], ["Ir", "4d", 0.75, 0.75, 0.75], ["In", "4b", 0.5, 0.5, 0.5]], "relaxed_in": "r²SCAN", "starting_structure": "a calculated one from the Alexandria database"}, "ground_state": {"method": "r²SCAN", "program": "our DFT code", "energy_above_hull_meV_per_atom": 39, "magnetic_order": "ferromagnetic", "kind_of_order_is_decided_in_this_method": false}, "notes_on_the_results": {"notes": ["The remaining notes are on the crystal's structure and ground state.", "The crystal lies 39 meV per atom above another structure of this formula, one from Alexandria in space group I-4m2.", "The magnetic order is undecided, since the lowest states are too close to rank with confidence. DFT often gives a metal weak moments that the real one lacks, so this one's may not be real."]}, "run_times": {"this_property": ["Our DFT code, r²SCAN single point with Bader charges (4 atoms, 3,456 k-points, spin-polarised): 56 s on 4 vCPUs (AMD EPYC)."]}}